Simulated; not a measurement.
{"material": "amorphous Ge₃₁Si₂₆Se₂₂Te₂₁", "family": "selector and phase-change alloys", "design": {"base": "Te", "second": "Si", "second_percent": 26, "third": "Ge", "third_percent": 31, "fourth": "Se", "fourth_percent": 22}, "nominal_atomic_percent": {"Ge": 31.0, "Se": 22.0, "Si": 26.0, "Te": 21.0}, "method": "A learned potential (a NEP) cooled 6 melts of about 100 atoms (starting temperature 1200 K) at 0.7 K/ps, under 0.3 GPa, and another, PET-MAD, annealed them. r²SCAN+rVV10 then relaxed each glass's atoms and volume at 0 K. The melts were cooled under a load, which was chosen to bring six trial glasses near their measured densities. So fast a quench leaves more disorder than a real glass has, and the composition may really crystallise or unmix. VASP then calculated the cells in r²SCAN+rVV10 at one k-point, without spin. A cell counts as relaxed if no force is over 0.15 eV/Å. A learned potential proposes how the ions follow a strain or a field, and directions in which it slides are pinned. That can leave one cell's modulus a fifth too high. The moduli are Voigt's averages, an upper bound. Neighbours are counted within 0.4 Å of the sum of their covalent radii but not across four-membered rings, and their means are over the atoms. The mean bond length averages each kind of bond's median. The formation energy is from the elements' crystals and molecules, whose runs had their own cutoff and k-meshes, with no correction. The electrons' responses are plain r²SCAN's. The spectrum is of independent electrons on a finer mesh, with the empty bands raised by HSE06's shift. Tauc's line is fitted where α is 100,000 to 400,000 per cm. The index is at 1550 nm, from that spectrum alone. The index leaves out the defects' absorption, below the Tauc gap or under 0.25 eV in r²SCAN. A nearly gapless cell's index can be a fifth from the others'.", "check_against_measurements": {"summary": "Against measurements on chalcogenide films and glasses, this method's mean error, and its root-mean-square error in a change, were: density 3% low and 4% (32 cases, and 1 with no value); Young's modulus 14% low and 20% (32 cases); index 7% high and 11% (18 cases); dielectric constant κ 4% high and 24% (8 cases, and 2 with no value); Tauc gap 22% low and 29% (27 cases). Over amorphous materials of all sorts, they were 1% high and 2% for 50 bond lengths, and 1% high and 13% for 53 coordination numbers. Between like materials the Tauc gap did no better than predicting no change. There were too few cases to judge dielectric constant κ. No formation energy or thermal conductivity was compared.", "properties": {"density": {"bar": "met", "least_change_taken_as_resolved": "10%"}, "Young's modulus": {"bar": "missed, with an error in a change of 20%, against a bar of 13% and 44% for predicting no change", "least_change_taken_as_resolved": "22%"}, "refractive index": {"bar": "missed, with an error in a change of 11%, against a bar of 3.5% and 22% for predicting no change", "least_change_taken_as_resolved": "13%"}, "mean bond length": {"bar": "missed, with an error in a change of 2.7% among films, against a bar of 2% and 22% for predicting no change", "least_change_taken_as_resolved": "4%"}, "mean coordination number": {"bar": "missed, with an error in a change of 13% (15% among films), against a bar of 10% and 69% for predicting no change", "least_change_taken_as_resolved": "17%"}}, "failed": {"Tauc gap, between like materials": "an error in a change of 29%, against a bar of 9% and 24% for predicting no change"}}, "remarks": ["Tauc's line is fitted to the cells' mean r²SCAN spectrum of independent electrons, raised by that much, where α is 100,000 to 400,000 cm⁻¹."], "caution": "Some of these results are doubtful; see the notes after them.", "density_g_per_cm3": {"mean": 4.425, "standard_error": 0.022, "cells": 6}, "youngs_modulus_gpa": {"mean": 36.444, "standard_error": 1.55, "cells": 6}, "refractive_index": {"mean": 3.586, "standard_error": 0.038, "cells": 4}, "static_dielectric_constant": {"mean": 15.503, "standard_error": 0.352, "cells": 3}, "tauc_gap_ev": {"mean": 0.934, "standard_error": 0.046, "cells": 4}, "mean_coordination": {"mean": 3.147, "standard_error": 0.011, "cells": 6}, "mean_bond_length_angstrom": {"mean": 2.478, "standard_error": 0.006, "cells": 6}, "formation_energy_ev_per_atom": {"mean": -0.024, "standard_error": 0.005, "cells": 6}, "reuss_lower_bound_on_youngs_modulus_gpa": 34.351, "neighbours": {"Ge": {"Ge": {"number": 1.462, "median_distance_angstrom": 2.508}, "Se": {"number": 0.613, "median_distance_angstrom": 2.46}, "Si": {"number": 0.742, "median_distance_angstrom": 2.428}, "Te": {"number": 0.898, "median_distance_angstrom": 2.707}}, "Se": {"Ge": {"number": 0.864, "median_distance_angstrom": 2.46}, "Si": {"number": 1.25, "median_distance_angstrom": 2.3}}, "Si": {"Ge": {"number": 0.885, "median_distance_angstrom": 2.428}, "Se": {"number": 1.058, "median_distance_angstrom": 2.3}, "Si": {"number": 1.256, "median_distance_angstrom": 2.358}, "Te": {"number": 0.808, "median_distance_angstrom": 2.543}}, "Te": {"Ge": {"number": 1.325, "median_distance_angstrom": 2.707}, "Si": {"number": 1.0, "median_distance_angstrom": 2.543}}}, "spectrum": {"note": "Near and below the gap it includes the defect states that so fast a quench leaves.", "photon_energy_ev": [0.4, 0.9, 1.4, 1.9, 2.4, 2.9, 3.4, 3.9], "epsilon_2": [0.018, 2.61, 3.606, 5.707, 7.928, 10.055, 11.666, 12.871]}, "notes_on_the_results": {"remarks": ["Cell 4 gave no response to a field. Its ε∞ was very uneven or far too large, as a level in the gap can make it, and is left out.", "Cell 2's response to a field is kept, but is doubtful. Its gap in r²SCAN is under 0.25 eV on the spectrum's finer mesh, and defect levels often inflate such a cell's ε∞, which here is 11.1.", "Where a cell's gap on that mesh is over 0.25 eV, ε∞ is 11.6, 10.9.", "HSE06's highest filled and lowest empty levels at Γ, which may be a defect's, lie 0.95, 0.68, 0.72, 0.54 eV apart in the cells. It puts the six levels on each side of the gap 0.35 eV further apart, on average, than r²SCAN does.", "The cells' own indices are 3.674, 3.592, 3.490, 3.585, and those cells' mean density is 4.429 g/cm³."]}, "run_times": ["melt and quench on a learned NEP in LAMMPS, and an anneal on PET-MAD-S 1.6, 6 runs (100 atoms): 1,159 to 1,689 s each on 4 vCPUs (AMD EPYC).", "r²SCAN+rVV10 relaxation in VASP, 6 runs (100 atoms): 347 to 2,303 s each on 16 vCPUs (AMD EPYC).", "r²SCAN response to a field in VASP, 4 runs (100 atoms): 2,263 to 4,394 s each on 16 vCPUs (AMD EPYC).", "r²SCAN+rVV10 force constants in VASP, 4 runs (100 atoms): 376 to 1,238 s each on 16 vCPUs (AMD EPYC).", "r²SCAN+rVV10 elastic constants in VASP, 6 runs (100 atoms): 773 to 1,198 s each on 16 vCPUs (AMD EPYC).", "HSE06 levels in VASP, 4 runs (100 atoms): 122 to 287 s each on 16 vCPUs (AMD EPYC).", "r²SCAN optical spectrum in VASP, 4 runs (100 atoms): 450 to 908 s each on 16 vCPUs (AMD EPYC)."]}